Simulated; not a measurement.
{"formula": "Rb4LaCe3Se8", "space_group": "R-3m", "property": "effective masses", "method": {"name": "r²SCAN+rVV10 without spin–orbit coupling or phonons, as the bare bands' conductivity masses, averaged over each edge's carriers at 300 K", "program": "The DFT code and BoltzTraP2 26.3.1"}, "notes": ["A carrier's mass is the harmonic mean over directions.", "The distance to the next band is the least at one k-point, among the states within 0.1 eV of the edge.", "The masses are averaged over magnetic domains.", "A density-of-states mass is that of one band with both spins which would hold as many carriers.", "The moments are held in their order, which a real crystal may have lost at 300 K. Another order, even of nearly the same energy, can halve or double a heavy mass.", "Values are capped at 50 mₑ. A heavier mass is only rough, and the interpolation's noise can make it far too light.", "The calculated cell is nearly 4 copies of a smaller one. That folds the bands, so the next band can be the same one, brought from another wavevector.", "The remaining notes are on the crystal's structure and ground state.", "r²SCAN leaves the 4f electron of trivalent Ce at the Fermi level, which can make an insulator a metal. A partly filled 4f shell has several states in r²SCAN, and a calculation can end in one that is up to 0.1 eV per atom above the lowest.", "r²SCAN+rVV10 can choose the wrong magnetic order, or give one to a crystal that really has none."], "caution": "Some of these results are doubtful; see the notes after them.", "structure": {"cell": {"a": 8.815, "c": 23.611}, "sites": [["Rb", "3a", 0, 0, 0], ["Rb", "9e", 0.5, 0, 0], ["La", "3b", 0, 0, 0.5], ["Ce", "9d", 0.5, 0, 0.5], ["Se", "6c", 0, 0, 0.2341], ["Se", "18h", 0.1655, 0.8345, 0.0988]], "relaxed_in": "r²SCAN+rVV10", "starting_structure": "a calculated one from the Alexandria database"}, "values": {"electron_mass_mₑ": 18, "electron_masses_by_direction_mₑ": {"in the ab plane": 13, "along c": "over 50"}, "electron_density_of_states_mass_mₑ": 12, "effective_density_of_conduction_states_at_300_K_per_cm3": 1e+21, "distance_to_the_next_conduction_band_of_its_spin_eV": 0.0, "distance_to_the_conduction_bottom_of_the_other_spin_eV": 0.05, "hole_mass_mₑ": "over 50", "hole_masses_by_direction_mₑ": {"in the ab plane": "over 50", "along c": "over 50"}, "hole_density_of_states_mass_mₑ": 21, "effective_density_of_valence_states_at_300_K_per_cm3": 2.4e+21, "distance_to_the_next_valence_band_of_its_spin_eV": 0.0, "distance_to_the_valence_top_of_the_other_spin_eV": 0.02}, "ground_state": {"method": "r²SCAN+rVV10", "program": "dft", "energy_above_hull_meV_per_atom": 0, "magnetic_order": "ferrimagnetic", "kind_of_order_is_decided_in_this_method": false}, "notes_on_the_results": {"notes": ["Electrons: 12.9 mₑ in the ab plane and 110 along c, with a harmonic mean of 18.3. Their density-of-states mass, that of one band with both spins which would hold as many carriers as all their valleys do, is 11.7 mₑ. At the edge's own wavevector, the next band of its spin lies 0.03 eV higher. Among the states within 0.1 eV of the edge, that vertical distance falls to zero. The other spin's edge lies about 0.05 eV higher.", "Holes: 100 mₑ in the ab plane and 3700 along c, with a harmonic mean of 150. Their density-of-states mass, that of one band with both spins which would hold as many carriers as all their valleys do, is 20.9 mₑ. At the edge's own wavevector, the next band of its spin lies 0.06 eV lower. Among the states within 0.1 eV of the edge, that vertical distance falls to zero. The other spin's edge lies about 0.02 eV lower.", "The gap of these bands, 0.98 eV, is well under HSE06's, 3.00, so their edges may be other states than the real ones, or have other shapes.", "The conduction band may be cerium's 4f, which r²SCAN misplaces.", "A check of the slopes at some points suggests that the interpolation makes the electrons about 14% too heavy.", "The remaining notes are on the crystal's structure and ground state.", "The magnetic order is undecided, since the lowest states are too close to rank with confidence.", "Beside the open 4f shell of trivalent Ce, the gap in r²SCAN+rVV10 usually opens at the 4f levels, and one of this size was typically a third of HSE06's in our tests."], "on_the_method": {"known_error": "We have no test on magnets or on bands as narrow as its electrons' and holes', whose masses depend strongly on the functional, and whose real carriers often hop as small polarons."}}, "run_times": {"this_property": ["r²SCAN+rVV10 single point with band energies, 6 runs (16 atoms, 108 k-points, spin-polarised): from 89 s (bands at 33 k-points) to 23 min (bands at 320 k-points) on 16 vCPUs, summing to 39 min.", "BoltzTraP2, band interpolation and Boltzmann transport (16 atoms, 18 bands, 498 irreducible k-points): 15 s on 4 vCPUs (AMD EPYC).", "Together these used 10 vCPU-hours."]}}